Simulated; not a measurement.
{"formula": "Ba4SrCa3", "space_group": "Pmn2_1", "property": "magnetic ground state among collinear orders", "method": {"name": "r²SCAN", "program": "dft", "known_error": "On metals with no moment on V to Ni or in an f shell in our tests, it told rightly whether a magnet has a net moment or is an antiferromagnet in 4 of 7, gave moments to 7 of 18 that have no magnetic order, and made weak magnets' moments several times too large. Its competing phases and elements may have used any of our builds. Put on one zero, their energies agreed within 0.13 meV per atom in nine of ten, but about one magnetic run in fifty ended in another state."}, "notes": ["The moments are spins alone, and a site's is that within a sphere whose radius is about 0.4 of its atom's shortest bond.", "A label such as Ba1 counts that element's sites, in the structure's order.", "The polarisation is averaged over about 0.1 eV."], "caution": "Some of these results are doubtful; see the notes after them.", "values": {"magnetic_order": "ferrimagnetic", "kind_of_order_is_decided_in_this_method": false, "net_moment_μB_per_formula_unit": 0.07, "magnetisation_T": 0.002, "site_moments_μB": {"Ba1": -0.04, "Ba2": -0.04, "Sr": -0.03, "Ca1": -0.04, "Ca2": -0.06}, "spin_polarisation_at_fermi_level_percent": 29, "list_of_orders": [{"order": "weak moments", "energy_meV_per_magnetic_atom": 0}, {"order": "parallel spins", "energy_meV_per_magnetic_atom": 19.9}]}, "structure": {"cell": {"a": 13.807, "b": 8.681, "c": 7.435}, "sites": [["Ba", "2a", 0, 0.1166, 0], ["Ba", "2a", 0, 0.6356, 0.0158], ["Ba", "4b", 0.2448, 0.6354, 0.6622], ["Sr", "2a", 0, 0.3675, 0.5113], ["Ca", "2a", 0, 0.8842, 0.4948], ["Ca", "4b", 0.2452, 0.1171, 0.6667]], "relaxed_in": "r²SCAN", "starting_structure": "a calculated one from the Alexandria database"}, "ground_state": {"method": "r²SCAN", "program": "dft", "energy_above_hull_meV_per_atom": 0}, "notes_on_the_results": {"notes": ["By their coarse meshes of k-points, the list's energies can be several meV off.", "The magnetic order is undecided, since a rougher run with opposed spins, which are slight within the atomic spheres, ended near or below parallel spins and wasn't followed up. The values are for the lowest of the other states. The sites' moments are largely cancelled by an opposed spin that is spread over the other atoms and between them. DFT often gives a metal weak moments that the real one lacks, so this one's may not be real.", "This is the lowest state, but for one that is told of below, found from 17 collinear starts. The list's distances and energies, per magnetic atom, are from rougher runs with fewer k-points, on one structure close to the final one. With the two compared states relaxed and with the full k-points, the best other state whose large spins aren't parallel, which has no moments, lies 72 meV per magnetic atom higher. One rougher run, whose opposed spins are slight within the atomic spheres, ended 11.1 meV per magnetic atom below parallel spins, and isn't counted among the other states. So parallel spins may lead by less or not at all. The atoms that count as magnetic here are half of the Ba, all of the Sr and all of the Ca."]}}